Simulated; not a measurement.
{"formula": "C15H15NSe2", "space_group": "P-1", "property": "spin–orbit splittings at the band edges", "method": {"name": "r²SCAN with spin–orbit coupling", "program": "dft", "known_error": "In our tests on 11 semiconductors with no atom heavier than tellurium, r²SCAN's split-off energies were typically 5% under the measured ones (in Carrier and Wei, arXiv:cond-mat/0403409), while its gaps are usually too narrow, and its spin splittings have had only one test against measurement (Sakano et al., arXiv:1205.3005)."}, "notes": ["The bands, and so the gap, were made self-consistent with spin–orbit coupling, with no atom moved.", "The crystal has an inversion, which with time reversal keeps every level twofold, so no band's spins are split.", "Coordinates of k are in the reciprocal axes of the conventional cell.", "The remaining notes are on the crystal's structure and ground state.", "In a crystal of molecules, the gap in r²SCAN+rVV10 was typically 35 to 45% narrower than by G₀W₀ in our tests."], "structure": {"cell": {"a": 8.255, "b": 8.909, "c": 9.431, "alpha": 100.81, "beta": 90.06, "gamma": 107.46}, "sites": [["C", "2i", 0.0309, 0.3075, 0.1074], ["C", "2i", 0.037, 0.25, 0.683], ["C", "2i", 0.1251, 0.7986, 0.4089], ["C", "2i", 0.1217, 0.14, 0.6998], ["C", "2i", 0.16, 0.2612, 0.1856], ["C", "2i", 0.1851, 0.4888, 0.3989], ["C", "2i", 0.2065, 0.1264, 0.1227], ["C", "2i", 0.2355, 0.349, 0.3225], ["C", "2i", 0.2478, 0.4597, 0.8199], ["C", "2i", 0.2799, 0.1973, 0.7749], ["C", "2i", 0.3037, 0.6325, 0.8963], ["C", "2i", 0.3242, 0.0767, 0.1917], ["C", "2i", 0.3453, 0.3595, 0.835], ["C", "2i", 0.3536, 0.2973, 0.3908], ["C", "2i", 0.398, 0.1625, 0.327], ["H", "2i", 0.0192, 0.2553, -0.0078], ["H", "2i", 0.05, 0.4705, 0.3788], ["H", "2i", 0.0568, 0.4372, 0.125], ["H", "2i", 0.0652, 0.0135, 0.6542], ["H", "2i", 0.1007, 0.7665, 0.5151], ["H", "2i", 0.1502, 0.0595, 0.0168], ["H", "2i", 0.1884, 0.9273, 0.4253], ["H", "2i", 0.2186, 0.5144, 0.5146], ["H", "2i", 0.2734, 0.6415, 1.0102], ["H", "2i", 0.3509, 0.1156, 0.7876], ["H", "2i", 0.3574, 0.9716, 0.1389], ["H", "2i", 0.4093, 0.3623, 0.4975], ["H", "2i", 0.4408, 0.6867, 0.8935], ["H", "2i", 0.469, 0.4074, 0.8931], ["H", "2i", 0.4893, 0.1259, 0.3842], ["N", "2i", 0.0992, 0.4052, 0.7436], ["Se", "2i", 0.1986, 0.7715, 0.8175], ["Se", "2i", 0.2927, 0.6931, 0.331]], "relaxed_in": "r²SCAN+rVV10", "starting_structure": "a measured one from the Crystallography Open Database"}, "values": {"r²SCAN_gap_without_the_coupling_eV": 2.94, "r²SCAN_gap_with_the_coupling_eV": 2.94, "valence_top_at": "zone-boundary point k = (0.5, 0, 0)", "conduction_bottom_at": "zone-boundary point k = (0.5, 0, −0.5)", "valence_spin_splitting_meV": 0, "valence_spin_splitting_coefficient_α_eV_Å": 0, "conduction_spin_splitting_meV": 0, "conduction_spin_splitting_coefficient_α_eV_Å": 0}, "ground_state": {"method": "r²SCAN+rVV10", "program": "dft", "energy_above_hull_meV_per_atom": 176, "magnetic_order": "none"}, "notes_on_the_results": {"notes": ["Without the coupling, neither edge is a threefold level that lies clear of the other bands, so no split-off energy is given."]}, "run_times": {"this_property": ["r²SCAN single point, 2 runs (66 atoms): 17 s (18 k-points) and 37 s (64 k-points) on 16 vCPUs (Intel Xeon).", "r²SCAN single point with band energies, 2 runs (66 atoms, 18 k-points): 22 s (bands at 31 k-points) and 25 s (bands at 78 k-points) on 16 vCPUs.", "r²SCAN+SOC single point with band energies (66 atoms, 18 k-points, with a search for the band edges over many further k-points): 28 s on 16 vCPUs (AMD EPYC).", "Together these used 34 vCPU-minutes."]}}